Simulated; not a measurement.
{"formula": "Ag(BF4)2", "space_group": "C2/m", "property": "orbital make-up of the electronic states", "method": {"name": "r²SCAN+rVV10, with Löwdin's projections of the states", "program": "our DFT code", "known_error": "In our tests on 61 crystals, our DFT code and VASP agreed within 0.05 eV on a centre and 1 point on a share nine times in ten, but another choice of orbitals often changes a share by 10 to 60% of itself, and typically moves a centre by 0.1 eV, or by 0.3 for an early metal's d and 0.7 for a metal's p."}, "notes": ["Our DFT code projects the states on free atoms' orbitals, made orthogonal by Löwdin's method, and our own script averages over energy, so counts and shares are approximate.", "A shell's centre is the mean energy of the middle 80% of its filled states, over all its element's atoms, and its marks are the means around their 10% and 90% points. Its count includes its share of the bonds, so a formally empty shell has one too.", "What a shell has below the lowest energy that is counted, as in the 2s bands of N, O and F, is left out, so its count can be short.", "Energies are from the valence-band top, and states are counted down to −12 eV. A shell may have gaps between its marks, so its centre is a mean and needn't be a level. Weight in a distant band can pull a mark far out, and the centre too.", "The shares of the highest filled and the lowest empty state are means over any states that are degenerate with them. Those within 0.3 eV can differ, since a flatter band nearby can outweigh that state.", "The rest of the states lies in shells that aren't named, such as most elements' outer s, or in no orbital, as between the atoms. Most metals' empty p shells aren't projected on, so their neighbours' counts and shares take in part of that weight.", "The remaining notes are on the crystal's structure and ground state.", "Without a U, the gap in r²SCAN+rVV10 of a compound with moments on an open d shell can be several times too narrow.", "r²SCAN+rVV10 can choose the wrong magnetic order, or give one to a crystal that really has none."], "caution": "The crystal's structure or ground state is in some doubt; see the notes after the results.", "structure": {"cell": {"a": 8.706, "b": 5.93, "c": 4.756, "beta": 92.8}, "sites": [["Ag", "2a", 0, 0, 0], ["B", "4i", 0.3182, 0, 0.671], ["F", "4i", 0.1465, 0, 0.67], ["F", "4i", 0.3519, 0, 0.3964], ["F", "8j", 0.1334, 0.3076, 0.1838]], "relaxed_in": "r²SCAN+rVV10", "starting_structure": "a calculated one from the Alexandria database"}, "values": {"filled_shells": {"Ag 4d": {"electrons_per_atom": 9.3, "centre_eV": -1.77, "lower_mark_eV": -4.4, "upper_mark_eV": -0.4}, "B 2p": {"electrons_per_atom": 0.8, "centre_eV": -5.02, "lower_mark_eV": -5.9, "upper_mark_eV": -2.7}, "F 2p": {"electrons_per_atom": 5.5, "centre_eV": -2.79, "lower_mark_eV": -6.0, "upper_mark_eV": -0.8}}, "shares_within_0.3_eV_of_the_valence_band_top_percent": {"Ag 4d": 58, "F 2p": 40, "the rest": 2}, "shares_within_0.3_eV_of_the_conduction_band_bottom_percent": {"Ag 4d": 64, "F 2p": 31, "the rest": 4}, "shares_of_the_highest_filled_state_percent": {"Ag 4d": 62, "F 2p": 36, "the rest": 2}, "shares_of_the_lowest_empty_state_percent": {"Ag 4d": 65, "F 2p": 29, "the rest": 5}, "other_spins_edge_below_the_valence_band_top_eV": 0.21, "other_spins_edge_above_the_conduction_band_bottom_eV": 5.6, "top_and_bottom_have_opposite_spins": false}, "ground_state": {"method": "r²SCAN+rVV10", "program": "our DFT code", "energy_above_hull_meV_per_atom": 11, "magnetic_order": "ferromagnetic", "kind_of_order_is_decided_in_this_method": false}, "notes_on_the_results": {"notes": ["The remaining notes are on the crystal's structure and ground state.", "The crystal's relaxation moved far from the starting structure.", "The magnetic order is undecided, since the lowest states are too close to rank with confidence.", "The gap depends on the order: in r²SCAN+rVV10 and on the same k-points, another state, with opposed spins and no net moment, has a gap that is 0.16 eV wider."]}, "run_times": {"this_property": ["Our DFT code, r²SCAN+rVV10 single point with density of states (11 atoms, 150 k-points, 12×12×12 k-mesh for the density of states, spin-polarised): 30 s on 16 vCPUs (AMD EPYC)."]}}